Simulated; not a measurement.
{"formula": "SiC", "space_group": "F-43m", "property": "point defect", "of": {"defect": "Mg on Si's site"}, "method": {"name": "DD-RSH-CAM supercell at one k-point, with the atoms relaxed from where r²SCAN left them after a search in PBEsol, and corrected for its size, with r²SCAN's changes of energy in a larger supercell of 144 atoms", "program": "VASP 6.6.1, with our DFT code for the band gap and the permittivities, and pydefect 0.10.1 for the correction", "known_error": "This sort of defect wasn't checked systematically, but donors' levels deeper than 0.1 eV were 0.4 eV from measured ones on average, and anion vacancies' 0.2 eV; those tests had no larger supercell and no relaxation in the hybrid. This method failed a later check on impurities of many sorts, though it would have passed without the cases in Ge. It missed 6 of 24 measured levels, and we allowed at most a fifth. With each missed one put at a band edge, it was off by 19% of the gap on average, and a guess of mid-gap by 28%. That leaves out 82 more, which it hadn't settled or hadn't been run for. Of the 17 in hosts other than Ge it missed 3, and was off by 14%, against that guess's 25%."}, "notes": ["Each charge's spin was chosen at a k-point that splits degenerate levels, and in PBEsol unless another came close there, so a higher one may be the true one. Only the nearest neighbours are listed, so longer bonds may be left out.", "The remaining notes are on the crystal's structure and ground state.", "The gap in r²SCAN is typically 20 to 30% too narrow, by our tests."], "values": {"host_band_gap_eV": 2.46, "stable_charges": [1, 0, -1, -2], "further_charges_may_be_stable": true, "transition_levels": [{"charges": "+1/0", "above_valence_band_eV": 0.65, "below_conduction_band_eV": 1.81}, {"charges": "0/-1", "above_valence_band_eV": 1.08, "below_conduction_band_eV": 1.38}, {"charges": "-1/-2", "above_valence_band_eV": 1.48, "below_conduction_band_eV": 0.98}], "capture_of_a_carrier": {"charge_before": 0, "captures": "electron", "zero_phonon_line_eV": 1.38, "relaxation_energy_eV": 0.35, "mean_phonon_energy_meV": 61, "huang_rhys_factor": 5.8, "classical_barrier_to_nonradiative_capture_eV": 0.76, "emission_peak_if_radiative_eV": 1.03, "emission_width_at_300_K_eV": 0.38}}, "structure": {"cell": {"a": 4.356}, "sites": [["Si", "4a", 0, 0, 0], ["C", "4c", 0.25, 0.25, 0.25]], "relaxed_in": "r²SCAN", "starting_structure": "a measured one from the Crystallography Open Database"}, "ground_state": {"method": "r²SCAN", "program": "our DFT code", "energy_above_hull_meV_per_atom": 0, "magnetic_order": "none"}, "notes_on_the_results": {"notes": ["Charges from +2 to −2 were calculated, in a supercell of 72 atoms whose images lie 9.7 Å apart. There, at one mean-value k-point, away from Γ, VASP relaxed 16 defect structures with PBEsol, and then, with r²SCAN, the best at each charge that the defect held. A relaxation stops, often at its first step in the second functional, once it is predicted to gain under 4 meV more in the first or 8 meV in the second, and that gain is counted. One that runs out of steps may have up to 50 meV left. The size correction (after Kumagai and Oba) uses a static permittivity of 9.8.", "VASP then relaxed the perfect cell and six of the defect's structures in DD-RSH-CAM, on the same lattice. The perfect cell's atoms hardly moved. The valence-band top is the perfect cell's highest level, moved by r²SCAN's step from its k-point to the true top, and the gap of 2.5 eV is DD-RSH-CAM's by our DFT code. DD-RSH-CAM's share of exact exchange falls from 100% at short range to 15% at long range, which is the inverse of the crystal's electronic permittivity, and is half way between at 0.3 Å.", "With r²SCAN, VASP also relaxed the states that are stable or nearly so in a larger supercell, of 144 atoms whose images lie 12.7 Å apart, and corrected them likewise. That changed their energies by +0.03 eV at −1 and −0.06 eV at −2. DD-RSH-CAM wasn't run in that cell, and its energies at those charges are given the same changes.", "As the Fermi level rises through the gap, the defect's charge goes from +1 to 0, then −1, then −2. (+1/0) lies 0.65 eV above the valence-band top and 1.81 eV below the conduction-band bottom. (0/−1) lies 1.08 eV above the valence-band top and 1.38 eV below the conduction-band bottom. (−1/−2) lies 1.48 eV above the valence-band top and 0.98 eV below the conduction-band bottom.", "Counting from the valence-band top, the study from r²SCAN's energies, in HSE06's gap of 2.2 eV, has (0/−1) not settled; (−1/−2) at 1.39 eV. That puts (−1/−2) 0.84 eV below HSE06's conduction-band bottom. That study's energy at a charge of −1 isn't plain r²SCAN's, whose self-interaction tends to spread a carrier. The trapped hole's energy is taken from its orbital, as calculated in the same structure without that carrier.", "At a charge of −2, it has 4 C at 2.08 Å, where Si had 4 C at 1.89 Å. At a charge of −1, with one unpaired electron and 51% of the atoms' spin on one C, it has 4 C at 2.05 to 2.21 Å, where Si had 4 C at 1.89 Å. At a charge of 0, with two unpaired electrons and 58% of the atoms' spin on three C, it has 4 C at 2.04 to 2.16 Å, where Si had 4 C at 1.89 Å. At a charge of +1, with three unpaired electrons and 61% of the atoms' spin on four C, it has 4 C at 2.13 Å, where Si had 4 C at 1.89 Å.", "At a charge of +2 the run of a structure that isn't among the stable ones in r²SCAN didn't finish soundly, and is left out.", "The defect's own relaxation in DD-RSH-CAM gained 0.01 eV at +1, 0.03 eV at 0, 0.09 eV at −1 and 0.00 eV at −2. With self-interaction taken out, the study in r²SCAN traps a hole 1.39 eV from the valence-band top, at a charge of −1. Methods can differ by half an eV or more on such a carrier, even on one structure.", "At a charge of 0 the defect can capture an electron from the conduction-band bottom, which frees 1.38 eV. The atoms then move, by 0.8 amu^½ Å in mass-weighted distance, and give 0.35 eV to phonons, so the emission peaks at 1.03 eV. Of that relaxation, 0.10 eV is the correction for the cell's size, mostly for the ions' polarisation beyond it. The motion and its forces are only those within the cell. By the forces that set off that motion, the phonons' mean energy is 61 meV, and so the Huang–Rhys factor is 5.8. That makes the band 0.34 eV wide at half its height in the cold, and 0.38 eV at 300 K. The two states' parabolas cross 0.76 eV up, which is the classical barrier to capture without light. Any error in DD-RSH-CAM's gap passes into these energies. Stiff modes rule the phonons' mean energy, so the Huang–Rhys factor is a lower bound. This hybrid's light wasn't checked against measurement.", "The functionals r²SCAN, HSE06 and DD-RSH-CAM agree that this defect can turn negative (an acceptor level), but not on whether it can also turn positive (a donor level): in r²SCAN it is stable at a charge of 0, −1 and −2; in HSE06 and DD-RSH-CAM at +1, 0, −1 and −2. A level counts here however deep it is, and needn't dope the crystal. Further charges may be stable in r²SCAN and DD-RSH-CAM. Of the levels that can be compared, (+1/0) differs most: HSE06 and DD-RSH-CAM put it 20% and 26% of the way up their gaps, and differ by 6% of the gap. Levels that aren't settled in r²SCAN are left out of this comparison, and the functionals may differ more on those. These results aren't independent: each hybrid starts from r²SCAN's structures and spins and tries no other charge, and r²SCAN takes HSE06's band edges.", "Across a series of dopants on Si's site in this crystal, r²SCAN, HSE06 and DD-RSH-CAM mostly agree on the trend of the levels that all three give as values. Among 16 dopants, 63 pairs of those levels have the same charges and lie at least 5% of the gap apart in some functional, and all three put 58 of these pairs in the same order. That leaves out any level that one of them doesn't settle, on which they may agree less. On whether a dopant can turn positive, negative, both or neither anywhere in the gap, they agree for 14 of the 20 whose stable charges all three give."]}, "run_times": {"this_property": ["Our DFT code, r²SCAN DFPT permittivity and Born charges with their ground state (2 atoms, 432 k-points, further k-points of its own for the field's response): 5 s on 4 vCPUs (Intel Xeon Platinum 8488C).", "Our DFT code, RPA@r²SCAN dielectric matrix at one q-point with its ground state (2 atoms, 16 k-points, 186 empty bands, 150 eV screening cutoff): 2 s on 4 vCPUs (Intel Xeon).", "Our DFT code, DD-RSH-CAM single point (2 atoms, 432 k-points): 3 s on 16 vCPUs (AMD EPYC).", "Our DFT code, DD-RSH-CAM's screened stand-in single point with band energies (2 atoms, 432 k-points, bands at 1 k-point): 5 s on 16 vCPUs (AMD EPYC).", "Our DFT code, r²SCAN single point (2 atoms, 432 k-points): 3 s on 4 vCPUs (AMD EPYC).", "Our DFT code, HSE06 single point with band energies (2 atoms, 432 k-points, bands at 1 k-point): 4 s on 16 vCPUs (AMD EPYC).", "Our DFT code, r²SCAN single point with band energies (2 atoms, 10×10×10 k-mesh, bands at 4 k-points): 3 s on 4 vCPUs (AMD EPYC).", "Our DFT code, r²SCAN DFPT Γ-point phonons, permittivity and Born charges with their ground state (2 atoms, 432 k-points, further k-points of its own for the field's response): 5 s on 4 vCPUs (AMD EPYC).", "pydefect, finite-size charge corrections, 27 runs: 2 to 3 s each on 4 vCPUs, summing to 59 s.", "Its runs, timed or not, include those on the perfect crystal, and the semilocal search for the defect's structures."]}}